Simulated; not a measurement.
{"formula": "ZnAl2VO6", "space_group": "C2/c", "property": "Bader charges", "method": {"name": "r²SCAN+U (U = 1 eV on V), with Bader's analysis of the density", "program": "our DFT code", "known_error": "In our tests on over 100 crystals, our DFT code's and VASP's mean charges of an element differed by 0.01 e in the median, and by about 0.3 e at most, in perchlorates, where our DFT code's match a calculation with all the electrons."}, "notes": ["Sites are numbered by element in the order of the structure's list, and are given only where an element's atoms differ by 0.05 e or more.", "A Bader charge is not an oxidation state: in a salt it's usually smaller, and in an alloy it also counts how the atoms share the space.", "Our own script averages the atoms' charges, and gives any maximum of the density on a bond between two like atoms of a non-metal or metalloid to those atoms.", "The remaining notes are on the crystal's structure and ground state.", "r²SCAN+U can choose the wrong magnetic order, or give one to a crystal that really has none.", "A U can give moments to a compound with one d electron that really has none, as it does the metal SrVO₃, and VO₂, whose ions really pair."], "values": {"mean_charges_e": {"Zn": 1.37, "Al": 2.57, "V": 2.21, "O": -1.45}, "charges_of_unlike_sites_e": {"O1": -1.44, "O2": -1.31, "O3": -1.61}, "mean_basin_volumes_Å3": {"Zn": 10.3, "Al": 3.5, "V": 7.2, "O": 14.0}}, "structure": {"cell": {"a": 10.142, "b": 8.097, "c": 5.672, "beta": 111.24}, "sites": [["Zn", "4e", 0, 0.2041, 0.25], ["Al", "8f", 0.2163, 0.0885, 0.7506], ["V", "4e", 0, 0.5977, 0.25], ["O", "8f", 0.0957, 0.3951, 0.1408], ["O", "8f", 0.1431, 0.2877, 0.7383], ["O", "8f", 0.1484, 0.0404, 0.4272]], "relaxed_in": "r²SCAN+U (U = 1 eV on V)", "starting_structure": "a calculated one from the Alexandria database"}, "ground_state": {"method": "r²SCAN+U", "program": "our DFT code", "energy_above_hull_meV_per_atom": 104, "magnetic_order": "ferromagnetic"}, "run_times": {"this_property": ["Our DFT code, r²SCAN+U single point with Bader charges (20 atoms, 240 k-points, spin-polarised): 33 s on 16 vCPUs (AMD EPYC)."]}}